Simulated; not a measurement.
{"formula": "Dy2O3", "space_group": "P-3m1", "property": "lattice thermal conductivity", "of": {"temperature_K": 600}, "method": {"name": "the phonons' Boltzmann equation with three-phonon, four-phonon and isotope scattering, and wave-like tunnelling between branches, on forces from r²SCAN", "program": "Our DFT code, phono3py 4.13 and FourPhonon 1.3, with our own scripts for the force constants", "known_error": "In our test of r²SCAN near 300 K on 7 crystals with such strongly damped phonons, it was typically a factor of 1.4 from the measured value, and mostly too low."}, "notes": ["The conductivity is a mean over directions, for the perfect lattice as it is at 0 K, whether or not that survives to this temperature.", "The force constants were fitted to the forces in 114 randomly displaced supercells, with Born charges found by perturbation theory in our DFT code with r²SCAN.", "The strongest bonds set the cubic forces' share, which says little of a loosely held atom.", "The carriers' medians are weighted by the heat that each mode carries, and that of the free path needn't be the product of the other two. These medians follow whichever modes still carry the heat, so more scattering can raise them.", "Branches are counted from the lowest at each wavevector.", "The phonons' mesh has 3,179 wavevectors, and a listed mode's share of the heat is that of all its equivalent wavevectors together. The modes nearest Γ also stand for the longer waves that the mesh misses, so their shares, and those of the lowest frequencies, depend on the mesh. The four-phonon rates are sampled at random, so the lifetime and share of a mode that is scattered mostly that way can be far off.", "Tunnelling between branches is in the conductivity, and is left out of the shares of the heat and of the medians. Tunnelling isn't calculated again for any figure in grains, with one isotope or without four-phonon scattering.", "The grains' walls are taken to scatter every phonon.", "The 4f levels of Dy, which scatter phonons and hold heat in a real crystal, are left out.", "Wavevectors q are in the reciprocal axes of the conventional cell.", "Our tests of these vibrations against measurement had no crystal with a partly filled 4f shell in the core.", "The remaining notes are on the crystal's structure and ground state.", "Dy is calculated as trivalent, with its 4f electrons held in the core, so their moment and levels are left out. Its PAW file is pslibrary's, regenerated with an added f projector that was set by agreement with VASP.", "The gap in r²SCAN is usually too narrow, but the 4f levels that are left out, above all Pr's and Tb's, can really lie inside a wide gap, and make the real one narrower still."], "caution": "Some of these results are doubtful; see the notes after them.", "structure": {"cell": {"a": 3.656, "c": 5.808}, "sites": [["Dy", "2d", "1/3", "2/3", 0.2491], ["O", "1a", 0, 0, 0], ["O", "2d", "1/3", "2/3", 0.6459]], "relaxed_in": "r²SCAN", "starting_structure": "a calculated one from the Open Quantum Materials Database"}, "values": {"conductivity_W_per_m_K": 2.9, "conductivity_by_axis_W_per_m_K": {"a": 3.0, "b": 3.0, "c": 2.8}, "isotopically_pure_conductivity_W_per_m_K": 2.9, "conductivity_in_100_nm_grains_W_per_m_K": 2.5, "lattice_thermal_diffusivity_mm2_per_s": 1.0, "isochoric_heat_capacity_MJ_per_m3_K": 2.91, "heat_carriers": {"median_free_path_nm": 5.4, "median_speed_km_per_s": 3.1, "median_lifetime_ps": 2.1, "percent_of_heat_capacity_that_carries_half_the_heat": 2.0}, "frequency_below_which_heat_is_carried_cm-1": {"50%": 74, "90%": 387}, "percent_of_heat_by_frequency_cm-1": {"0 to 50": 34, "50 to 100": 28, "100 to 150": 14, "150 to 200": 6, "200 to 250": 3, "250 to 300": 2, "300 to 350": 2, "350 to 400": 4, "400 to 450": 4, "over 450": 5}, "percent_of_heat_by_branch": {"1": 17, "2": 26, "3": 22, "4": 4, "5": 7, "6": 5, "7 to 15": 18}, "modes_that_carry_the_most_heat": [{"branch": 3, "at": "q = (1/17, 0, 0)", "equivalent_wavevectors": 6, "frequency_cm-1": 34, "speed_km_per_s": 5.8, "lifetime_ps": 19, "percent_of_heat": 5.5}, {"branch": 2, "at": "q = (0, 1/17, 1/11)", "equivalent_wavevectors": 6, "frequency_cm-1": 29, "speed_km_per_s": 3.5, "lifetime_ps": 36, "percent_of_heat": 3.2}, {"branch": 1, "at": "q = (0, 1/17, 1/11)", "equivalent_wavevectors": 6, "frequency_cm-1": 23, "speed_km_per_s": 3.6, "lifetime_ps": 26, "percent_of_heat": 2.4}, {"branch": 1, "at": "q = (1/17, 0, 0)", "equivalent_wavevectors": 6, "frequency_cm-1": 15, "speed_km_per_s": 3.4, "lifetime_ps": 21, "percent_of_heat": 2.1}, {"branch": 3, "at": "q = (1/17, 0, 1/11)", "equivalent_wavevectors": 6, "frequency_cm-1": 48, "speed_km_per_s": 5.8, "lifetime_ps": 8.2, "percent_of_heat": 2.0}, {"branch": 2, "at": "q = (1/17, 1/17, 1/11)", "equivalent_wavevectors": 12, "frequency_cm-1": 35, "speed_km_per_s": 3.9, "lifetime_ps": 11, "percent_of_heat": 2.0}, {"branch": 3, "at": "q = (0, 0, 1/11)", "equivalent_wavevectors": 2, "frequency_cm-1": 23, "speed_km_per_s": 4.5, "lifetime_ps": 29, "percent_of_heat": 1.5}, {"branch": 2, "at": "q = (1/17, 0, 0)", "equivalent_wavevectors": 6, "frequency_cm-1": 18, "speed_km_per_s": 3.4, "lifetime_ps": 12, "percent_of_heat": 1.2}], "heat_capacity_weighted_anharmonic_linewidth_percent_of_frequency": 6.7, "cubic_forces_at_classical_thermal_displacements_percent_of_harmonic": 21, "four_phonon_percent_of_heat_carrying_phonons_scattering": 22, "tunnelling_percent_of_conductivity": 15}, "ground_state": {"method": "r²SCAN", "program": "our DFT code", "energy_above_hull_meV_per_atom": 44, "magnetic_order_without_4f_moments": "none"}, "notes_on_the_results": {"notes": ["The conductivity would be 27% higher without four-phonon scattering, and unchanged in the relaxation-time approximation.", "Our own correction for the longest sound waves, which phono3py's mesh samples poorly, gives 8% of the conductivity.", "At 600 K its phonons are strongly damped. Heat then also shifts their frequencies, which is left out, and can change the value by a third or more.", "A separate calculation of its harmonic spectrum, by frozen waves, found no imaginary mode at its own wavevectors.", "The remaining notes are on the crystal's structure and ground state.", "The crystal lies 44 meV per atom above another structure of this formula, one from the Materials Project in space group Ia-3."]}, "run_times": {"this_property": ["Drawing of randomly displaced supercells: 1 s on 4 vCPUs (Intel Xeon).", "Our DFT code, r²SCAN single point, 118 runs: from 4 s (20 atoms, 2×2×2 k-mesh) to 18 s (30 atoms, 18 k-points) on 4 vCPUs (AMD EPYC), summing to 18 min.", "Our DFT code, r²SCAN DFPT permittivity and Born charges with their ground state (5 atoms, 196 k-points, 256-point k-mesh for the field's response in a reduced basis): 68 s on 4 vCPUs (AMD EPYC).", "phono3py and FourPhonon, phonon Boltzmann transport with three-phonon scattering and randomly sampled four-phonon processes, after a fit of force constants to given forces (5 atoms, 3,179 three-phonon q-points): 5.2 min on 16 vCPUs (AMD EPYC).", "Together these used 2.7 vCPU-hours."]}}